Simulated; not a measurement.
{"formula": "Nd(SO4)(OH)", "space_group": "P2_1/c", "property": "elastic stiffness", "method": {"name": "r²SCAN, from the stresses under strains of about 1% with the atoms relaxed, at 0 K", "program": "our DFT code", "known_error": "In our tests of r²SCAN on semiconductors and insulators without moments, the bulk modulus was typically 6% from the measured one (167 crystals), and the shear modulus 4%, mostly too high (57)."}, "notes": ["The constants are the independent ones, in Voigt's notation, with x along a and y in the plane of a and b.", "The first three moduli are a polycrystal's, as Hill's means of Reuss's and Voigt's bounds, and they give the sound speeds and the Debye temperature. The hydrostatic bulk modulus is a single crystal's, in the limit of zero pressure. The minimum conductivity is Cahill's estimate of what vibrations alone would carry in the same solid fully disordered, at high temperature, and isn't the crystal's.", "An elastically stable crystal can still have unstable vibrations.", "With 4f held in the core, any softening from those electrons' order or their response to a strain is left out. In our tests on 19 such crystals of trivalent lanthanides, eight of them elements, the bulk modulus was typically 4% from the measured one.", "The remaining notes are on the crystal's structure and ground state.", "Nd is calculated as trivalent, with its 4f electrons held in the core, so their moment and levels are left out. Its PAW file is pslibrary's, regenerated with an added f projector that was set by agreement with VASP.", "The gap in r²SCAN is usually too narrow, but the 4f levels that are left out, above all Pr's and Tb's, can really lie inside a wide gap, and make the real one narrower still."], "values": {"bulk_modulus_GPa": 89.0, "shear_modulus_GPa": 37.0, "young_modulus_GPa": 97.4, "poisson_ratio": 0.32, "elastically_stable": true, "elastic_constants_GPa": {"C11": 151, "C12": 45.2, "C13": 80.8, "C22": 163, "C23": 65.5, "C33": 108, "C44": 35.7, "C55": 63.9, "C66": 35.9, "C15": -1.2, "C25": 7.3, "C35": -6.4, "C46": 17.4}, "density_g_per_cm3": 4.64, "hydrostatic_bulk_modulus_GPa": 88.5, "bulk_modulus_bounds_GPa": [88.5, 89.4], "shear_modulus_bounds_GPa": [31.5, 42.4], "universal_anisotropy_index": 1.7, "bulk_over_shear_modulus": 2.41, "young_moduli_along_x_y_z_GPa": [89.8, 121, 52.2], "linear_compressibilities_along_x_y_z_per_TPa": [2.92, 3.26, 5.11], "longitudinal_sound_speed_km_per_s": 5.46, "transverse_sound_speed_km_per_s": 2.82, "mean_sound_speed_km_per_s": 3.16, "debye_temperature_K": 417, "minimum_lattice_thermal_conductivity_W_per_m_K": 1.2}, "structure": {"cell": {"a": 4.491, "b": 12.491, "c": 7.043, "beta": 111.34}, "sites": [["Nd", "4e", 0.1642, 0.0644, 0.3019], ["H", "4e", 0.2101, 0.6543, 0.9742], ["S", "4e", 0.4052, 0.1455, 0.8869], ["O", "4e", 0.198, 0.0687, 0.9488], ["O", "4e", 0.2278, 0.2455, 0.8185], ["O", "4e", 0.2363, 0.5852, 0.0413], ["O", "4e", 0.3014, 0.6654, 0.4386], ["O", "4e", 0.4717, 0.0963, 0.7157]], "relaxed_in": "r²SCAN", "starting_structure": "a measured one from the Crystallography Open Database"}, "ground_state": {"method": "r²SCAN", "program": "our DFT code", "energy_above_hull_meV_per_atom": 0, "magnetic_order_without_4f_moments": "none"}, "run_times": {"this_property": ["Our DFT code, r²SCAN relaxation in a fixed cell for the elastic constants, 9 runs (32 atoms, 56 k-points): from 13 s (3 steps) to 39 s (6 steps) on 16 vCPUs (AMD EPYC), summing to 4.3 min."]}}